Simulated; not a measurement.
{"formula": "La2ZrS5", "space_group": "Pnma", "property": "relaxed structure and ground state", "method": {"name": "revPBE+D3", "program": "dft", "in_general": "The crystal is relaxed with density functional theory in a plane-wave PAW code, using revPBE+D3, with spin. That is revPBE, a GGA functional, with the D3(BJ) correction for dispersion forces. DFT starts from a learned potential's guess (PET-MAD or PET-OMat) where that lies near the starting structure, and from the starting structure too where the guess goes far. A few collinear magnetic orders are tried wherever a moment survives, and the relaxation keeps the starting symmetry unless such an order lowers it. All this is at 0 K, for perfectly ordered crystals, without zero-point energy, spin–orbit coupling or a Hubbard U."}, "structure": {"cell": {"a": 11.255, "b": 8.177, "c": 7.286}, "sites": [["La", "8d", 0.1707, 0.0024, 0.065], ["Zr", "4c", 0.0117, 0.25, 0.5739], ["S", "4c", 0.0041, 0.25, 0.9443], ["S", "4c", 0.1958, 0.25, 0.3624], ["S", "4c", 0.2896, 0.25, 0.8437], ["S", "8d", 0.0708, 0.5371, 0.6811]], "relaxed_in": "revPBE+D3", "starting_structure": "a measured one from the Crystallography Open Database", "before_relaxation": {"space_group": "Pnma", "cell": {"a": 11.478, "b": 8.201, "c": 7.38}, "sites": [["La", "8d", 0.1712, 0.0018, 0.0584], ["Zr", "4c", 0.01, 0.25, 0.5709], ["S", "4c", 0.0044, 0.25, 0.9423], ["S", "4c", 0.1931, 0.25, 0.3594], ["S", "4c", 0.2915, 0.25, 0.84], ["S", "8d", 0.0736, 0.5347, 0.6777]]}}, "values": {"volume_Å3_per_atom": 20.95, "density_g_per_cm3": 5.24, "formation_energy_eV_per_atom": -2.171, "band_gap_eV": 1.11, "least_direct_gap_eV": 1.11, "magnetic_order": "none"}, "measured": ["Measured at 100 K: a = 11.478 Å, b = 8.201 Å and c = 7.380 Å (Raw and Ibers, Acta Crystallographica E, 2011; COD 2232987). The relaxed volume is 3.5% smaller. In the measured cell, the relaxed fractional coordinates put every atom within 0.05 Å of its measured place."], "notes_on_the_results": {"notes": ["Relaxed La₂ZrS₅: space group Pnma, 32 atoms in the primitive cell, 20.95 Å³ per atom, 5.24 g/cm³", "Neighbours: La has 9 S at 2.85 to 3.30 Å. Zr has 7 S at 2.56 to 2.71 Å. S1 has 1 Zr at 2.70 Å and 4 La (2 at 2.85 and 2 at 2.90 Å). S2 has 1 Zr at 2.58 Å and 4 La (2 at 2.95 and 2 at 2.98 Å). S3 has 1 Zr at 2.57 Å and 4 La (2 at 2.91 and 2 at 2.93 Å). S4 has 2 Zr at 2.56 and 2.71 Å (107° apart) and 3 La (1 at 3.03, 1 at 3.04 and 1 at 3.30 Å). The shortest La–Zr distance is 3.92 Å and La–La 3.96 Å.", "Formation energy: −2.171 eV per atom, from double hcp La (space group P6_3/mmc), hcp Zr (space group P6_3/mmc) and orthorhombic S₈ (space group Fddd).", "Magnetism: no moments survive from a start with parallel spins.", "Band gap (revPBE+D3): 1.11 eV, direct, at Γ."]}, "run_times": {"this_calculation": ["The learned potential PET-MAD, first guess at the structure, which DFT may not use (32 atoms): 15 s on 4 vCPUs (AMD EPYC).", "revPBE+D3 single point (32 atoms, 18 k-points, spin-polarised): 51 s on 4 vCPUs (AMD EPYC).", "revPBE+D3 single point (32 atoms, 72 k-points): 16 s on 16 vCPUs (AMD EPYC).", "revPBE+D3 relaxation (32 atoms, 18 k-points, 7 steps): 10 s on 16 vCPUs (AMD EPYC).", "revPBE+D3 single point with band energies (32 atoms, 18 k-points, bands at 60 k-points): 1.8 min on 16 vCPUs (Intel Xeon).", "revPBE+D3 single point with band energies (32 atoms, 18 k-points, bands at 5 k-points): 18 s on 4 vCPUs (AMD EPYC).", "s-dftd3, D3 dispersion energies at several volumes (32 atoms): 2 s on 4 vCPUs (AMD EPYC).", "Together these used 41 vCPU-minutes."]}}